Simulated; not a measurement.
{"formula": "Ni5Zn", "space_group": "C2/m", "property": "magnetic ground state among collinear orders", "method": {"name": "r²SCAN", "program": "dft", "known_error": "On metals of V to Ni other than oxides and halides in our tests, it told rightly whether a magnet has a net moment or is an antiferromagnet in 82 of 96, made strong magnets' net moments 14% too large on average, and gave moments to 13 of 22 that have no magnetic order. Its competing phases and elements may have used any of our builds. Put on one zero, their energies agreed within 0.13 meV per atom in nine of ten, but about one magnetic run in fifty ended in another state."}, "notes": ["The moments are spins alone, and a site's is that within a sphere whose radius is about 0.4 of its atom's shortest bond.", "A label such as Ni1 counts that element's sites, in the structure's order.", "Moments that are too large can reverse the polarisation's sign, as they do in iron.", "In our tests r²SCAN made most magnetic metals' net moments too large, a few by over half. A weak moment can be several times too large, and even a large one may not be real."], "caution": "Some of these results are doubtful; see the notes after them.", "values": {"magnetic_order": "ferromagnetic", "kind_of_order_is_decided_in_this_method": true, "net_moment_μB_per_formula_unit": 2.84, "magnetisation_T": 0.51, "site_moments_μB": {"Ni1": 0.69, "Ni2": 0.63, "Ni3": 0.62, "Zn": -0.04}, "spin_polarisation_at_fermi_level_percent": -64, "list_of_orders": [{"order": "parallel spins", "energy_meV_per_magnetic_atom": 0}, {"order": "spins opposed in all of the Ni2–Ni2 pairs at 2.44 Å, none of the Ni3–Ni3 pairs at 2.44 Å and none of the Ni2–Ni3 pairs at 2.45 Å", "energy_meV_per_magnetic_atom": 29}, {"order": "spins opposed in none of the Ni2–Ni2 pairs at 2.44 Å, none of the Ni3–Ni3 pairs at 2.44 Å and half of the Ni2–Ni3 pairs at 2.45 Å (0.2 to 0.7 μB on Ni)", "energy_meV_per_magnetic_atom": 34}]}, "structure": {"cell": {"a": 10.74, "b": 2.496, "c": 4.994, "beta": 103.45}, "sites": [["Ni", "2a", 0, 0, 0], ["Ni", "4i", 0.3297, 0, 0.6672], ["Ni", "4i", 0.332, 0, 0.1625], ["Zn", "2c", 0, 0, 0.5]], "relaxed_in": "r²SCAN", "starting_structure": "a calculated one from the Alexandria database"}, "ground_state": {"method": "r²SCAN", "program": "dft", "energy_above_hull_meV_per_atom": 28}, "notes_on_the_results": {"notes": ["By their coarse meshes of k-points, the list's energies can be several meV off.", "The polarisation is averaged over about 0.1 eV, and is negative since it favours the minority spin.", "Another structure of this formula, one from Alexandria in space group Cmmm, lies 11 meV per atom below the crystal.", "This is the lowest state found from 26 collinear starts. The list's distances and energies, per Ni, are from rougher runs with fewer k-points, on the structure relaxed from parallel spins. With the two compared states relaxed and with the full k-points, the best other state lies 28 meV per Ni higher. The list leaves out further states, from +34 up."]}}